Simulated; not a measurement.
{"formula": "Pt2FeGe", "space_group": "Fmmm", "property": "electric field gradients and quadrupole couplings", "method": {"name": "r²SCAN", "program": "dft", "known_error": "These runs use the DFT code's usual PAW data, as the ground state did."}, "notes": ["The gradients are for atoms at rest. Vzz is the tensor's principal value of largest size. A coupling is the size of eQVzz/h, for the isotope's tabulated quadrupole moment Q (Stone, IAEA, INDC(NDS)-0833, 2021). A site's number counts its element's sites in the structure's order.", "Spin–orbit coupling is left out, which can move the gradients at and beside Pt. In our tests it moved some heavy elements' by next to nothing, and Bi's in Bi₂Se₃ by over half.", "The gradients are those of the magnetic state, whose order, uneven filling of the orbitals or slight distortion can give a site a gradient or an asymmetry that the structure's symmetry forbids. Where it makes a site's atoms differ, the largest is given. An NQR line leaves out the hyperfine field of that order, which would split it.", "The remaining notes are on the crystal's structure and ground state.", "r²SCAN puts the magnetic metals Cr, Fe and Co too low in energy beside many of their compounds, so one that has been made can seem unstable, most of all where that element is among its competing phases.", "r²SCAN can give a metal moments that are too large, or that the real one lacks, and can choose the wrong order."], "caution": "Some of these results are doubtful; see the notes after them.", "values": {"sites": {"Pt1": {"Vzz_1e21_V_per_m2": -15.8, "asymmetry": 0.69, "Vzz_axis": "along c"}, "Pt2": {"Vzz_1e21_V_per_m2": -8.85, "asymmetry": 0.02, "Vzz_axis": "along a"}, "Fe": {"Vzz_1e21_V_per_m2": 0.48, "asymmetry": 0.1}, "Ge": {"Vzz_1e21_V_per_m2": -6.9, "asymmetry": 0.32, "isotope": "73Ge", "quadrupole_coupling_size_MHz": 32.7, "highest_NQR_line_MHz": 5.4}}}, "structure": {"cell": {"a": 7.275, "b": 7.724, "c": 8.272}, "sites": [["Pt", "8f", 0.25, 0.25, 0.25], ["Pt", "8h", 0, 0.1956, 0], ["Fe", "8g", 0.3274, 0, 0], ["Ge", "8i", 0, 0, 0.2408]], "relaxed_in": "r²SCAN", "starting_structure": "a calculated one from the Alexandria database"}, "ground_state": {"method": "r²SCAN", "program": "dft", "energy_above_hull_meV_per_atom": 121, "magnetic_order": "antiferromagnetic"}, "notes_on_the_results": {"notes": ["By Löwdin's projections in the DFT code, Pt1's d orbitals hold 9.02 electrons, and dxy + dx²−y² − (dxz + dyz)/2 − dz² is −0.04, with z along the axis of Vzz; Pt2's d orbitals hold 9.02 electrons, and dxy + dx²−y² − (dxz + dyz)/2 − dz² is −0.08, with z along the axis of Vzz. These counts move charge from anions to cations, so they compare only between sites with like neighbours, and to about 0.03 electron. A positive imbalance makes Vzz more positive, but uneven p orbitals, which aren't counted, often outweigh it.", "The gradient at Pt1 and Pt2 is what is left of large parts that cancel.", "At Fe and Ge, a coarser mesh of k-points may change the gradient by up to a quarter, or by 0.04 × 10²¹ V/m² where it is small.", "We haven't compared a gradient at Pt1 and Pt2 with measurement, so the known error doesn't cover it."]}, "run_times": {"this_property": ["r²SCAN single point with electric field gradients (16 atoms, 810 k-points, spin-polarised): 4.0 min on 16 vCPUs (Intel Xeon).", "r²SCAN single point with electric field gradients on a coarser k-mesh as a check (16 atoms, 392 k-points, spin-polarised): 1.8 min on 16 vCPUs (Intel Xeon).", "r²SCAN single point (16 atoms, 392 k-points, spin-polarised): 78 s on 16 vCPUs (AMD EPYC).", "Together these used 1.9 vCPU-hours."]}}